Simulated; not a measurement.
{"formula": "ZnVO(PO4)", "space_group": "C2/c", "property": "lattice thermal conductivity", "of": {"temperature_K": 300}, "method": {"name": "the phonons' Boltzmann equation with three-phonon, four-phonon and isotope scattering but none by spins, and wave-like tunnelling between branches, on forces from r²SCAN+U", "program": "The DFT code, phono3py 4.13 and FourPhonon 1.3, with our own scripts for the force constants", "known_error": "In our tests near 300 K, some in PBEsol, crystals that were too anharmonic for this method or had imaginary modes came out at 0.3 to 4 times the measured value."}, "notes": ["The crystal is taken as perfectly ordered, and any mixing of its elements on one kind of site, as in a solid solution, would usually lower the conductivity, and greatly if their masses differ widely.", "The forces are those of the antiferromagnetic state that was calculated, at 0 K. Heat that the spins carry is left out, and so is their scattering of phonons. That scattering would lower the lattice's part, above all where the spins are disordered. In our test at 300 K, MnF₂, MnO and MnTe, and NiO and Fe₂O₃ with a U, came out at 0.7 to 1.4 times their measured conductivities, but Cr₂O₃ at 3.4 times.", "An element's sites are numbered in the order in which the structure lists them.", "Wavevectors q are in the reciprocal axes of the conventional cell. After ≡ comes the shortest equivalent one.", "The remaining notes are on the crystal's structure and ground state.", "In our tests on oxides, the gap in r²SCAN with a U missed measured ones by 0.5 eV on average, and was about as often too wide as too narrow.", "r²SCAN+U can choose the wrong magnetic order, or give one to a crystal that really has none."], "caution": "Some of these results are doubtful; see the notes after them.", "structure": {"cell": {"a": 7.268, "b": 8.1, "c": 7.074, "beta": 118.06}, "sites": [["Zn", "4e", 0, 0.3139, 0.25], ["V", "4a", 0, 0, 0], ["P", "4e", 0, 0.6428, 0.25], ["O", "4e", 0, 0.0865, 0.25], ["O", "8f", 0.0209, 0.2521, 0.5819], ["O", "8f", 0.1831, 0.4841, 0.8541]], "relaxed_in": "r²SCAN+U (U = 1 eV on V)", "starting_structure": "a calculated one from the Materials Project"}, "values": {"conductivity_W_per_m_K": null}, "ground_state": {"method": "r²SCAN+U", "program": "dft", "energy_above_hull_meV_per_atom": 24, "magnetic_order": "antiferromagnetic"}, "notes_on_the_results": {"notes": ["The conductivity isn't settled, since the calculation gives its phonons a mean width of 14.1% of their frequencies, which is too wide for the method, whose limit is 8%. That width may be the method's error, since the crystal has stiff bonds, with phonons up to 1134 cm⁻¹, and where such bonds swing, as in a molecular ion, this method can overstate four-phonon scattering. Without four-phonon scattering, whose calculated rates are unsure once they are so high, the mean width would be 5.6%. The fitted force constants give no imaginary phonon.", "The solution itself came to 1.45 W/(m K), as a mean over directions. That and the figures below may be far off, and count as no values. In our tests, crystals that were too anharmonic mostly came out at 0.4 to 0.9 times their measured conductivities, but CuI at 4 times. The force constants were fitted to the forces in 46 randomly displaced supercells, with Born charges found by perturbation theory with PBEsol+U, on the crystal as relaxed in that, with a U of 2.4 eV on V.", "By direction, the solution came to 1.31 W/(m K) along a, 1.65 along b and 1.45 along c, and its principal values are 1.25, 1.45 and 1.65. The lowest lies 4° from the normal to b and c.", "The heat capacity is 2.47 MJ/(m³ K). In displacements as large as classical thermal motion's, the cubic forces are 13% of the harmonic ones. The strongest bonds set that figure, which says little of a loosely held atom. Over all the modes, most of which carry little heat, the phonons' widths are on average 14.1% of their frequencies, and would be 5.6% without four-phonon scattering. Four-phonon collisions make 25% of the scattering of those that carry the heat.", "Half of the heat is carried by phonons below 242 cm⁻¹, and nine tenths below 499, in a spectrum that reaches 1134 and whose widest gap runs from 733 to 916. Half is carried by free paths of over 1.1 nm, in modes that hold 9.7% of the heat capacity. Half is carried by phonons that are faster than 2.3 km/s, and half by those that live longer than 0.49 ps. These medians follow whichever modes still carry the heat, so more scattering can raise them.", "By frequency, in steps of 100 cm⁻¹ from zero, the shares of the heat are 19, 25, 25, 15, 6, 3 and 2%, with 4% above 700. By branch, counted from the lowest at each wavevector, the first 6 carry 1, 2, 5, 1, 5 and 10%, and the other 42 together 76%.", "These are the 8 modes with the largest shares of the heat on this mesh of 490 wavevectors, each with its number of equivalent wavevectors, its frequency, speed and lifetime, and their joint share: branch 6 at q = (0, 1/5, 0), ×2, 75 cm⁻¹, 9.0 km/s, 1.2 ps, 2.4%; branch 6 at q = (1/7, 1/5, 0), ×4, 81 cm⁻¹, 6.5 km/s, 1.5 ps, 2.2%; branch 3 at q = (0, 0, 1/7), ×2, 32 cm⁻¹, 4.1 km/s, 3.3 ps, 1.1%; branch 3 at q = (1/7, 0, −1/7), ×2, 32 cm⁻¹, 3.6 km/s, 3.8 ps, 0.9%; branch 2 at q = (1/7, 1/5, −3/7), ×4, 60 cm⁻¹, 2.9 km/s, 2.3 ps, 0.5%; branch 6 at q = (1/7, 1/5, −1/7), ×4, 87 cm⁻¹, 6.0 km/s, 0.38 ps, 0.5%; branch 2 at q = (1/7, 0, −2/7), ×2, 34 cm⁻¹, 2.5 km/s, 4.9 ps, 0.5%; branch 3 at q = (0, 2/5, 1/7), ×4, 54 cm⁻¹, 2.9 km/s, 2.0 ps, 0.5%. The modes nearest Γ also stand for the longer waves that the mesh misses, so their shares, and those of the lowest frequencies, depend on the mesh. The four-phonon rates are sampled at random, so the lifetime and share of a mode that is scattered mostly that way can be far off.", "It would be 45% higher without four-phonon scattering, the same with one isotope of each element, and the same by relaxation times, which treat every collision as resisting the flow. Tunnelling between modes gives 44% of it, or 0.64 W/(m K), which is left out of the shares of the heat above. Our own correction for the longest sound waves, which phono3py's mesh samples poorly, gives 2% of the conductivity. In grains of 100 nm, whose walls scatter every phonon, it is 1.44 W/(m K), or 99% as much. That includes 0.64 W/(m K) of tunnelling, which was calculated again with the walls' scattering added to the modes' widths. Of the heat in those grains, tunnelling aside, half is carried below 244 cm⁻¹ and nine tenths below 504, and the lowest three branches carry 9%. With tunnelling, the conductivity within such a grain is 1.30 W/(m K) along a, 1.63 along b and 1.44 along c. Tunnelling isn't calculated again for the mean values without four-phonon scattering and with one isotope of each element, but is held at 0.64 W/(m K).", "By the fitted force constants, the lowest optical mode at Γ is 11 cm⁻¹, moving the atoms mostly along a, with 76% of its kinetic energy on Zn and 20% on O (15% on O2); and the lowest mode of the waves that double the cell, at the zone-boundary point q = (1, 0, 0) ≡ (0, 1, 0), is 22 cm⁻¹, moving the atoms mostly along c, with 94% of its kinetic energy on Zn. Under 40 cm⁻¹ the fit can be off by tens of cm⁻¹, and can hide a weak instability. A mode can be low because its atoms are heavy, so these shares needn't show which atom is held most loosely.", "At 300 K its phonons are strongly damped. Heat then also shifts their frequencies, which is left out, and can change the value by a third or more. The widths and the four-phonon share may be too high, and the conductivity too low, since the crystal has stiff bonds, with phonons up to 1134 cm⁻¹, and where such bonds swing, as in a molecular ion, this method can overstate four-phonon scattering.", "In its harmonic spectrum, by frozen waves, a mode at Γ or on the zone's boundary is too soft, beside the calculation's noise, to be sure of its frequency or that it's real."]}, "run_times": {"this_property": ["Drawing of randomly displaced supercells: 3 s on 4 vCPUs (AMD EPYC).", "r²SCAN+U single point, 50 runs (spin-polarised): from 44 s (96 atoms, 6 k-points) to 7.1 min (160 atoms, 18 k-points) on 16 vCPUs (AMD EPYC), summing to 1.7 h.", "PBEsol+U single point, 2 runs (32 atoms, 36 k-points, spin-polarised): 14 to 28 s each on 4 vCPUs (AMD EPYC).", "PBEsol+U single point (32 atoms, 120 k-points, spin-polarised): 36 s on 16 vCPUs (AMD EPYC).", "PBEsol+U search for the lowest filling of the orbitals (32 atoms, 8 k-points, spin-polarised, light settings): 97 s on 4 vCPUs (AMD EPYC).", "PBEsol+U relaxation (32 atoms, 36 k-points, spin-polarised, 6 steps): 24 s on 16 vCPUs (AMD EPYC).", "PBEsol+U single point with band energies, 2 runs (32 atoms, 120 k-points, spin-polarised): 35 s (bands at 32 k-points) and 43 s (bands at 76 k-points) on 16 vCPUs (AMD EPYC).", "PBEsol+U DFPT permittivity and Born charges with their ground state (32 atoms, 60 k-points, further k-points of its own for the field's response, spin-polarised): 2.1 min on 16 vCPUs (AMD EPYC).", "phono3py and FourPhonon, phonon Boltzmann transport with three-phonon scattering and randomly sampled four-phonon processes, after a fit of force constants to given forces (16 atoms, 490 three-phonon q-points): 6.7 min on 16 vCPUs (AMD EPYC).", "Together these used 30 vCPU-hours."]}}